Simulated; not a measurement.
{"formula": "Ni2S", "space_group": "C2/c", "property": "relaxed structure and formation energy", "method": {"name": "r²SCAN", "program": "dft", "known_error": "On compounds other than oxides and halides in our tests, it missed measured formation enthalpies by 0.06 eV per atom and volumes by 1.6% on average. Its competing phases and elements may have used any of our builds. Put on one zero, their energies agreed within 0.13 meV per atom in nine of ten, but about one magnetic run in fifty ended in another state."}, "notes": ["A learned potential took the relaxation's first steps, and DFT finished it. No distortion of lower symmetry was looked for, except any that an order of spins or orbitals brings, so the crystal may be unstable against one.", "The hull is built from a list of measured and predicted phases of these elements, in the same method. Most of those were relaxed by a learned potential and then loosely by DFT, which in a few left the potential's cell as it was.", "In our tests the cohesive energies of 22 transition metals missed by 0.4 eV per atom on average, and a compound carries its elements' errors in proportion.", "The states at the Fermi level are averaged over about 0.1 eV.", "The formation energy is relative to ferromagnetic fcc Ni and orthorhombic S₈."], "structure": {"cell": {"a": 6.931, "b": 4.003, "c": 5.861, "beta": 112.05}, "sites": [["Ni", "8f", 0.1949, 0.0131, 0.0998], ["S", "4e", 0, 0.7355, 0.25]], "relaxed_in": "r²SCAN", "before_relaxation": {"source": "a calculated one from the Alexandria database", "space_group": "C2/c", "cell": {"a": 6.995, "b": 4.075, "c": 5.805, "beta": 111.63}, "sites": [["Ni", "8f", 0.1945, 0.0113, 0.0988], ["S", "4e", 0, 0.7302, 0.25]]}}, "values": {"formation_energy_eV_per_atom": -0.281, "energy_above_hull_meV_per_atom": 79, "cohesive_energy_eV_per_atom": 4.37, "band_gap_eV": 0.0, "states_at_fermi_level_per_eV_per_atom": 0.63, "unenhanced_sommerfeld_coefficient_mJ_per_K2_per_mol_of_atoms": 1.48, "density_g_per_cm3": 6.59, "volume_Å3_per_atom": 12.56, "magnetic_order": "none", "dimensions_of_bonding": 3, "is_polar": false, "nearest_neighbours_Å": {"Ni–S": 2.15}, "neighbours": {"Ni": "3 S (1 at 2.15, 1 at 2.17 and 1 at 2.23 Å) and 5 Ni at 2.49 to 2.66 Å", "S": "6 Ni (2 at 2.15, 2 at 2.17 and 2 at 2.23 Å)"}, "lowest_mixture_of_other_formulas": [{"formula": "Ni3S2", "space_group": "R32", "share_of_atoms": 0.833, "formation_energy_eV_per_atom": -0.432, "structure_is_from": "the Materials Project"}, {"formula": "Ni", "share_of_atoms": 0.167}], "energy_above_that_mixture_meV_per_atom": 79}, "notes_on_the_results": {"notes": ["Through its 3 S, Ni shares edges with 2 Ni, and corners with 11 Ni (Ni–S–Ni 73 to 137°).", "Another structure of this formula, one from Alexandria in space group Cmc2_1, lies 8 meV per atom below the crystal. That structure has a formation energy of −0.289 eV per atom and 12.9 Å³ per atom, and is listed with 6 atoms in its primitive cell. On its own mesh of k-points, that structure's gap is zero in r²SCAN (a full calculation may find another magnetic order, and a gap that differs by about 1 eV).", "No lower state came from starting with parallel or opposed spins."]}, "run_times": {"relaxation_and_ground_state": ["The learned potential PET-OMat, first guess at the structure, which DFT may not use (6 atoms): 8 s on 4 vCPUs (AMD EPYC).", "r²SCAN single point, 9 runs (6 atoms): from 8 s (500 k-points, light settings) to 22 s (1,152 k-points) on 4 vCPUs, summing to 2.4 min.", "r²SCAN single point, 3 runs (spin-polarised, light settings): from 7 s (6 atoms, 450 k-points) to 8 s (12 atoms, 250 k-points) on 16 vCPUs (AMD EPYC), summing to 22 s.", "r²SCAN relaxation, 2 runs (6 atoms): 8 s (540 k-points, 7 steps) and 10 s (1,152 k-points, 5 steps) on 16 vCPUs (AMD EPYC).", "r²SCAN single point with band energies (6 atoms, 600 k-points, bands at 773 k-points): 15 s on 16 vCPUs (AMD EPYC).", "Together these used 25 vCPU-minutes."]}}